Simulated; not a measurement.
{"title": "HCl replacing OH on (*Ge)(*GeH)(*Si)Si(OH), on Si₀.₅Ge₀.₅(100), with OH on each dimer's Si and H on its Ge, on alternate sides of the row, at site 2", "sort": "exchange of an end group", "process": "chemical etching, by neutral molecules or atoms in a vacuum, with no ions, light or solvent", "equation": "(*Ge)(*GeH)(*Si)Si(OH) + HCl(g) → (*Ge)(*GeH)(*Si)SiCl + H₂O(g)", "notation": "A star marks an atom that is bound to the rest of the solid, a dot a dangling bond, and (g) one molecule or atom in the gas.", "surface": "Si₀.₅Ge₀.₅(100), with OH on each dimer's Si and H on its Ge, on alternate sides of the row.", "molecules": ["HCl, hydrogen chloride"], "series": [{"series": "A molecule breaks one of a surface atom's bonds (the proton's relay: none; the surface: Si₀.₅Ge₀.₅(100), with OH on each dimer's Si and H on its Ge, on alternate sides of the row; the site: 2; the bond: to OH; the atom's end groups: (OH); the atom's bonds to the solid: 3)", "what_changes": "the etchant", "here": "HCl"}, {"series": "A molecule breaks one of a surface atom's bonds (the etchant: HCl; the proton's relay: none; the atom's end groups: (OH); the atom's bonds to the solid: 3; the kind of bond: an end group's)", "what_changes": "the surface and its site", "here": "Si₀.₅Ge₀.₅(100), with OH on each dimer's Si and H on its Ge, on alternate sides of the row; site 2; (*Ge)(*GeH)(*Si)Si(OH); bond to OH"}], "method": {"slab": "The slab was cut from the bulk crystal, with 7 atomic layers and an H-capped back. The lowest 2 layers and their H are held. The best arrangements from annealing with the learned potential PET-MAD-S were at most 0.01 eV lower in DFT. For this record DFT relaxed all but the 32 held atoms of the slab's 84 (Ge₂₈Si₂₈H₂₄O₄), in a periodic cell of 11.07 by 11.07 Å at 90° (1.22 nm²) that is 27.5 Å high. The cell's sides and the held atoms' places were set beforehand, with our DFT code, another plane-wave PAW code.", "dft": "Plane-wave PAW DFT in VASP 6.6.1, with a cutoff of 500 eV, a 2×2 mesh of k-points shifted from Γ by 0.5 and 0.5 of a step, Gaussian smearing of 0.01 eV and a dipole correction. Each gas is one molecule in a box, at the same cutoff. The PAW datasets are VASP's Cl_h, Ge_GW, H_GW, O_GW_new and Si, whose projectors are applied in real space on slabs. Structures were converged on r²SCAN+rVV10's own forces, to 0.03 eV/Å unless a doubt says otherwise, by our optimiser, in which a learned potential only chooses the next point. Each energy is then a single point from a fresh start, with its total moment held at a whole number. Where a closed shell on a slab had orbitals that polarise easily, or a narrow gap, a start with opposed moments was tried too, and a triplet if that won, if the gap was narrow or, in r²SCAN+rVV10, if one atom had filled and empty levels close together. A molecule with a small gap was tried at other total moments. Other methods began from r²SCAN+rVV10's moments, and on a slab kept an open shell's total. The lowest state is given, and that search can miss a lower one. The values in HSE06-D3(BJ), rev-vdW-DF2 and RPBE are such single points on r²SCAN+rVV10's structures, and not those methods' own minima or saddles. RPBE has no dispersion term, so can put a state that dispersion binds, as it does a large adsorbed molecule, far too high. Short launches in RPBE start each run, seed its spins, and print the charges of r²SCAN+rVV10's orbitals, which they then hold still. Their energies and forces, of which VASP can warn, aren't used. HSE06's exact exchange is on VASP's coarser grid (PRECFOCK = Fast), which by an estimate puts about 1% of such cases off by 0.02 to 0.05 eV, or over 10% of a small value.", "search": "Paths were searched with the potential PET-MAD (PET-MAD-S 1.6, learned from r²SCAN without spin), with D3(BJ) added. From 1 choice of reacting atoms it relaxed 210 poses with the bonds half made, tried to climb from 27 of them to saddles, and drove the bonds from 16 other starts, and found 24 paths, repeats included. 3 of the lowest paths were then tried in DFT. The record gives one that runs downhill from the gas if there is one, and otherwise the lowest, preferring those without side reactions. Each saddle has a negative curvature in DFT, and was followed down on both sides. A lower path, or another reaction altogether, may exist. Any barrier between the gas and the path's start wasn't searched for in DFT. Beside those counts, a second search from 40 new starts, with another learned potential, offered DFT one further path. The lowest product was also sought by a second search, from new starts.", "clusters": "A value “on a cluster” is the slab's in HSE06-D3(BJ), plus the named method's less HSE06-D3(BJ)'s on H11ClGe2OSi2, which is cut from each structure around the reacting atoms, with H on its 8 cut bonds. A gas is its own cluster. Those runs are PySCF's, all-electron and scalar-relativistic (X2C), with density fitting and no counterpoise correction. The functionals are in x2c-TZVPPall with added diffuse functions, and the VV10 and rVV10 terms are evaluated on densities that were converged without them. CCSD(T) is on restricted Hartree–Fock orbitals in x2c-TZVPPall, with a frozen core, and without the empty natural orbitals that MP2 and HSE06 hardly fill. MP2 adds those orbitals and the step to x2c-QZVPPall with diffuse functions, without extrapolating. Whatever the cluster leaves out, such as most of a molecule's binding by dispersion, stays the hybrid's. As a test of the cut, the change from r²SCAN+rVV10 to HSE06-D3(BJ) in the barrier differs by 0.01 eV between cluster and slab, or 1% of that value. In six steps of deposition, ωB97M-V's values on a cluster lay a mean 0.07 eV (6%) from its values on the whole slab in our DFT code, mostly binding more, and 0.19 eV (25%) for one adsorption.", "zero_point_terms": "They are harmonic, from the vibrations of 9 atoms at and around the reacting bonds, with all the others held. DFT's are from central differences of 0.03 Å, which soften the turning of an X–H, so that a free H₂'s or HF's reads up to about 200i cm⁻¹. "}, "known_errors": ["Where 17 saddles from the same search were set against experiments, mostly for small molecules on silicon and metals, r²SCAN+rVV10's energy from the gas was off by 0.38 eV on average (70% of their mean size), and too low in 16. Against seven measured activation energies of eliminations from silanes, halodisilanes and germanes in the gas, r²SCAN+rVV10 with zero-point terms was off by 0.18 eV on average (8%), and missed our mark on the changes between like reactions (0.28 eV off, or about 100% of their mean size). On those molecules ωB97M-V (7%) and CCSD(T) (5%) met our marks. The highest step of one atom's removal didn't predict the measured activation energies of eight whole etches of Si and SiO₂, and missed our mark. Three of those, all by halogens or their atoms, had a stage for which no path to a stable product was found, and the other five were off by 0.8 eV on average (about 80%). These checks, and any counts of repeated searches, are from calculations in our DFT code, another code. The quickest 26 of 28 steps that were searched afresh in both codes had the same sort of outcome, though in one a search found only a part of the path. Their r²SCAN+rVV10 barriers and other energies differed by a mean 0.018 eV (under 2%), and by at most 0.05 eV but for two reaction energies (0.13 and 0.28 eV), whose searches probably found different products. The other 2 weren't compared.", "In a random 44 steps with a whole barrier, a harder search from another seed moved that by a mean 0.04 eV (3%), and lowered no highest saddle by over 0.05 eV, but in two it found only a barrier 0.3 or 0.5 eV (5 or 48%) higher. Of eight with a partial or stray path, it lowered one by 1.05 eV (75% of those barriers' mean). Of 11 with no barrier, it gave a saddle in one. ", "Energies are electronic ones, extrapolated to no smearing, with no zero-point, thermal or entropy terms and no spin–orbit coupling. They hold for this slab and coverage, and the slab's size wasn't varied for this case."], "doubts": ["The alloy is one random arrangement, with each layer half Ge and every dimer Si–Ge, whereas Ge gathers at a real face."], "reacting_bonds": {"mechanism_searched": "The reacting Si atom gains Cl, and the O atom from which it parts gains H.", "site_and_mechanism": "directly", "bonds_to_form": ["Si49–Cl85", "O73–H86"], "bonds_to_break": ["Cl85–H86", "Si49–O73"]}, "outcome": "One saddle was found on the path.", "values": [{"quantity": "barrier", "definition": "The energy of the saddle less that of the path's start.", "eV": {"r²SCAN+rVV10": 0.81, "CCSD(T) on a cluster": 0.95, "HSE06-D3(BJ)": 0.82, "rev-vdW-DF2": 0.72, "RPBE": 0.98, "ωB97M-V on a cluster": 0.82}, "agreement": "The slab's 3 methods with dispersion span 0.10 eV, or 12% of r²SCAN+rVV10's value.", "zero_point_term_to_add_eV": {"r²SCAN+rVV10": 0.07}}, {"quantity": "saddle's energy from the gas", "definition": "The energy of the saddle less that of the reactants apart. It's negative where the saddle lies below the gas's level.", "eV": {"r²SCAN+rVV10": 0.32, "CCSD(T) on a cluster": 0.54, "HSE06-D3(BJ)": 0.34, "rev-vdW-DF2": 0.25, "RPBE": 0.83, "ωB97M-V on a cluster": 0.4}, "agreement": "The slab's 3 methods with dispersion agree on the sign, and span 0.09 eV, or 28% of r²SCAN+rVV10's value. RPBE, without dispersion, has the same sign as r²SCAN+rVV10.", "zero_point_term_to_add_eV": {"r²SCAN+rVV10": 0.14}}, {"quantity": "reverse barrier", "definition": "The energy of the saddle less that of the path's end.", "eV": {"r²SCAN+rVV10": 0.97, "CCSD(T) on a cluster": 1.14, "HSE06-D3(BJ)": 1.03, "rev-vdW-DF2": 0.89, "RPBE": 0.93, "ωB97M-V on a cluster": 1.04}, "agreement": "The slab's 3 methods with dispersion span 0.14 eV, or 14% of r²SCAN+rVV10's value.", "zero_point_term_to_add_eV": {"r²SCAN+rVV10": -0.01}}, {"quantity": "adsorption energy", "definition": "The energy of the path's start less that of the reactants apart. It's negative where the gas binds, before it reacts. Only places near the reacting sites were searched.", "eV": {"r²SCAN+rVV10": -0.48, "CCSD(T) on a cluster": -0.41, "HSE06-D3(BJ)": -0.48, "rev-vdW-DF2": -0.47, "RPBE": -0.15, "ωB97M-V on a cluster": -0.42}, "agreement": "The slab's 3 methods with dispersion agree on the sign, and span 0.01 eV, or 2% of r²SCAN+rVV10's value. RPBE, without dispersion, has the same sign as r²SCAN+rVV10.", "zero_point_term_to_add_eV": {"r²SCAN+rVV10": 0.06}}, {"quantity": "reaction energy", "definition": "The energy of the products apart less that of the reactants apart. It's negative where the step releases energy. The surface after was relaxed from this path's end, and may not be in its lowest form.", "eV": {"r²SCAN+rVV10": -0.22, "CCSD(T) on a cluster": -0.23, "HSE06-D3(BJ)": -0.32, "rev-vdW-DF2": -0.26, "RPBE": -0.23, "ωB97M-V on a cluster": -0.25}, "agreement": "The slab's 3 methods with dispersion agree on the sign, and span 0.10 eV, or 45% of r²SCAN+rVV10's value. RPBE, without dispersion, has the same sign as r²SCAN+rVV10.", "zero_point_term_to_add_eV": {"r²SCAN+rVV10": 0.06}}, {"quantity": "reaction energy before anything leaves", "definition": "The energy of the path's end less that of the reactants apart.", "eV": {"r²SCAN+rVV10": -0.64, "CCSD(T) on a cluster": -0.6, "HSE06-D3(BJ)": -0.7, "rev-vdW-DF2": -0.63, "RPBE": -0.1, "ωB97M-V on a cluster": -0.64}, "agreement": "The slab's 3 methods with dispersion agree on the sign, and span 0.07 eV, or 11% of r²SCAN+rVV10's value. RPBE, without dispersion, has the same sign as r²SCAN+rVV10.", "zero_point_term_to_add_eV": {"r²SCAN+rVV10": 0.14}}, {"quantity": "desorption energy of what leaves", "definition": "The energy of the products apart less that of the path's end. It includes the surface's relaxation afterwards, and no barrier to it was searched for.", "eV": {"r²SCAN+rVV10": 0.42, "CCSD(T) on a cluster": 0.37, "HSE06-D3(BJ)": 0.38, "rev-vdW-DF2": 0.37, "RPBE": -0.14, "ωB97M-V on a cluster": 0.39}, "agreement": "The slab's 3 methods with dispersion agree on the sign, and span 0.05 eV, or 12% of r²SCAN+rVV10's value. RPBE, without dispersion, has the opposite sign to r²SCAN+rVV10.", "zero_point_term_to_add_eV": {"r²SCAN+rVV10": -0.08}}], "rate_constants": {"about": "log₁₀ of rates in s⁻¹ over one saddle at one site, by harmonic transition-state theory. Each takes its method's energies, and r²SCAN+rVV10's quantum vibrations of the atoms that the zero-point terms cover, with those under 50 cm⁻¹ raised to that. The spread is that of the methods with dispersion. It isn't the whole error, since tunnelling, other paths, anharmonic motion and the other atoms' entropy are left out. None is given where a barrier is too low for the theory, or from a molecule that the method binds by under 3kT. They haven't been checked against measurements, and aren't rates of growth or etching.", "tables": [{"of": "From the gas over the saddle. It's for a free site and an ideal gas at 1 Torr, and holds while adsorbed molecules mostly desorb again. None is given where they would mostly fill the site.", "rates": [{"celsius": 25, "log10_per_second": {"r²SCAN+rVV10": -5.4, "CCSD(T) on a cluster": -9.0, "HSE06-D3(BJ)": -5.6, "rev-vdW-DF2": -4.2, "RPBE": -14.0, "ωB97M-V on a cluster": -6.7}, "spread_in_decades": 4.8}, {"celsius": 250, "log10_per_second": {"r²SCAN+rVV10": -2.2, "CCSD(T) on a cluster": -4.3, "HSE06-D3(BJ)": -2.3, "rev-vdW-DF2": -1.5, "RPBE": -7.1, "ωB97M-V on a cluster": -2.9}, "spread_in_decades": 2.8}, {"celsius": 600, "log10_per_second": {"r²SCAN+rVV10": -0.5, "CCSD(T) on a cluster": -1.7, "HSE06-D3(BJ)": -0.5, "rev-vdW-DF2": 0.0, "RPBE": -3.4, "ωB97M-V on a cluster": -0.9}, "spread_in_decades": 1.7}]}, {"of": "From the path's start over the saddle. The molecule can desorb instead, so this doesn't rank gases by how readily they react.", "rates": [{"celsius": 25, "log10_per_second": {"r²SCAN+rVV10": -2.9, "CCSD(T) on a cluster": -5.2, "HSE06-D3(BJ)": -3.0, "rev-vdW-DF2": -1.4, "RPBE": -5.8, "ωB97M-V on a cluster": -3.1}, "spread_in_decades": 3.8}, {"celsius": 250, "log10_per_second": {"r²SCAN+rVV10": 3.6, "CCSD(T) on a cluster": 2.2, "HSE06-D3(BJ)": 3.5, "rev-vdW-DF2": 4.4, "RPBE": null, "ωB97M-V on a cluster": 3.4}, "spread_in_decades": 2.2}, {"celsius": 600, "log10_per_second": {"r²SCAN+rVV10": 6.9, "CCSD(T) on a cluster": 6.1, "HSE06-D3(BJ)": 6.9, "rev-vdW-DF2": 7.4, "RPBE": null, "ωB97M-V on a cluster": 6.9}, "spread_in_decades": 1.3}]}, {"of": "Backwards from the path's end over the saddle. The molecule can desorb instead, so this doesn't rank gases by how readily they react.", "rates": [{"celsius": 25, "log10_per_second": {"r²SCAN+rVV10": -4.2, "CCSD(T) on a cluster": -7.0, "HSE06-D3(BJ)": -5.3, "rev-vdW-DF2": -2.8, "RPBE": null, "ωB97M-V on a cluster": -5.4}, "spread_in_decades": 4.2}, {"celsius": 250, "log10_per_second": {"r²SCAN+rVV10": 2.7, "CCSD(T) on a cluster": 1.1, "HSE06-D3(BJ)": 2.1, "rev-vdW-DF2": 3.5, "RPBE": null, "ωB97M-V on a cluster": 2.0}, "spread_in_decades": 2.4}, {"celsius": 600, "log10_per_second": {"r²SCAN+rVV10": 6.4, "CCSD(T) on a cluster": 5.4, "HSE06-D3(BJ)": 6.0, "rev-vdW-DF2": 6.9, "RPBE": null, "ωB97M-V on a cluster": 5.9}, "spread_in_decades": 1.5}]}]}, "notes": ["A separate search over sites and conformers found no product of this equation alone that lies more than 0.05 eV below this path's."], "states": {"about": "All of these are r²SCAN+rVV10's, unless a key names another method. An atom's number is its place in the cell, and a bonded neighbour is any atom within about 1.3 times the sum of the covalent radii, which at a saddle can be a mere contact. Energies count from the surface before the step, with any arriving gas far away. An imaginary wavenumber is from DFT's curvature along a direction that the optimiser's model gave, so its size is roughly a lower limit. Stiff vibrations are the harmonic ones above 1300 cm⁻¹, of the atoms around the reacting bonds alone. A slab's gap and edges are those of the whole thin slab at its k-points, surface states and underside included, so they aren't the material's own. Those points omit Γ, so they can overstate even the slab's gap, and serve only to compare states. Where a molecule has no bound empty level, its LUMO is a state of its box. The dipole is the whole cell's, and is positive where its positive end is on top. Bader's charges are left out where their basins were doubtful, and on a slab with covalent bonds between like atoms, where their signs can mislead. Hirshfeld's are on another scale, and are usually several times smaller. ", "in_order": [{"state": "the surface before the step", "is": "a minimum", "lengths_Å": {"Si49–O73": 1.66}, "stiff_vibrations_per_cm": [2065, 3799], "bonded_neighbours_Å": {"Si49": "O73 1.66, Si42 2.36, Ge41 2.40, Ge52 2.47", "O73": "H74 0.96, Si49 1.66"}, "hirshfeld_charges_e": {"Si49": 0.17, "O73": -0.3}, "gap_eV": {"r²SCAN+rVV10": 1.49, "HSE06-D3(BJ)": 1.89}, "band_edges_from_the_vacuum_eV": {"r²SCAN+rVV10": {"highest_filled": -4.73, "lowest_empty": -3.24}, "HSE06-D3(BJ)": {"highest_filled": -4.99, "lowest_empty": -3.1}}, "dipole_e_Å": 0.22}, {"state": "the arriving gas", "is": "a molecule of HCl", "lengths_Å": {"Cl85–H86": 1.28}, "stiff_vibrations_per_cm": [2979], "bonded_neighbours_Å": {"Cl85": "H86 1.28", "H86": "Cl85 1.28"}, "hirshfeld_charges_e": {"Cl85": -0.11, "H86": 0.11}, "homo_lumo_gap_eV": {"r²SCAN+rVV10": 7.79, "HSE06-D3(BJ)": 8.3}}, {"state": "the path's start", "is": "a minimum", "energy_eV": -0.48, "lengths_Å": {"Si49–Cl85": 4.11, "O73–H86": 1.69, "Cl85–H86": 1.33, "Si49–O73": 1.69}, "stiff_vibrations_per_cm": [2079, 2312, 3771], "bonded_neighbours_Å": {"Si49": "O73 1.69, Si42 2.36, Ge41 2.40, Ge52 2.45", "O73": "H74 0.96, Si49 1.69", "Cl85": "H86 1.33", "H86": "Cl85 1.33"}, "hirshfeld_charges_e": {"Si49": 0.17, "O73": -0.25, "Cl85": -0.1, "H86": 0.07}, "gap_eV": {"r²SCAN+rVV10": 1.49, "HSE06-D3(BJ)": 1.89}, "dipole_e_Å": -0.03}, {"state": "the saddle", "is": "a saddle", "energy_eV": 0.32, "lengths_Å": {"Si49–Cl85": 2.59, "O73–H86": 1.0, "Cl85–H86": 2.03, "Si49–O73": 1.93}, "angles_deg": {"H86–Cl85–Si49": 60, "O73–Si49–Cl85": 71, "Cl85–H86–O73": 122, "Si49–O73–H86": 104}, "stiff_vibrations_per_cm": [1458, 2095, 3195, 3623], "bonded_neighbours_Å": {"Si49": "O73 1.93, Si42 2.37, Ge41 2.45, Ge52 2.48, Cl85 2.59", "O73": "H74 0.97, H86 1.00, Si49 1.93", "Cl85": "Si49 2.59", "H86": "O73 1.00"}, "hirshfeld_charges_e": {"Si49": 0.16, "O73": -0.14, "Cl85": -0.23, "H86": 0.14}, "gap_eV": {"r²SCAN+rVV10": 1.48, "HSE06-D3(BJ)": 1.88}, "dipole_e_Å": 0.03}, {"state": "the path's end", "is": "a minimum", "energy_eV": -0.64, "lengths_Å": {"Si49–Cl85": 2.11, "O73–H86": 0.96, "Cl85–H86": 2.34, "Si49–O73": 3.57}, "stiff_vibrations_per_cm": [1599, 2044, 3604, 3753], "bonded_neighbours_Å": {"Si49": "Cl85 2.11, Si42 2.36, Ge41 2.40, Ge52 2.45", "O73": "H86 0.96, H74 0.97", "Cl85": "Si49 2.11", "H86": "O73 0.96"}, "hirshfeld_charges_e": {"Si49": 0.1, "O73": -0.27, "Cl85": -0.1, "H86": 0.11}, "gap_eV": {"r²SCAN+rVV10": 1.49, "HSE06-D3(BJ)": 1.9}, "dipole_e_Å": 0.22}, {"state": "the surface after the step", "is": "a minimum", "lengths_Å": {"Si49–Cl85": 2.08}, "stiff_vibrations_per_cm": [2052], "bonded_neighbours_Å": {"Si49": "Cl85 2.08, Si42 2.36, Ge41 2.40, Ge52 2.46", "Cl85": "Si49 2.08"}, "hirshfeld_charges_e": {"Si49": 0.1, "Cl85": -0.12}, "gap_eV": {"r²SCAN+rVV10": 1.51, "HSE06-D3(BJ)": 1.91}, "band_edges_from_the_vacuum_eV": {"r²SCAN+rVV10": {"highest_filled": -4.92, "lowest_empty": -3.42}, "HSE06-D3(BJ)": {"highest_filled": -5.2, "lowest_empty": -3.3}}, "dipole_e_Å": 0.08}, {"state": "the leaving gas", "is": "a molecule of H₂O", "lengths_Å": {"O73–H86": 0.96}, "stiff_vibrations_per_cm": [1630, 3779, 3882], "bonded_neighbours_Å": {"O73": "H86 0.96, H74 0.96", "H86": "O73 0.96"}, "hirshfeld_charges_e": {"O73": -0.31, "H86": 0.15}, "homo_lumo_gap_eV": {"r²SCAN+rVV10": 7.2, "HSE06-D3(BJ)": 7.96}}]}, "structures": {"about": "Positions in Å of the reacting groups and the atoms that hold them, with the vacuum along +z. The minima and saddles are r²SCAN+rVV10's. The slab is periodic in its plane, so two bonded atoms may be printed a cell apart.", "the path's start": "Ge41 4.21 4.09 13.98; Si42 6.99 6.85 13.84; Si49 6.09 5.06 15.10; Ge52 7.80 3.30 15.15; O73 5.84 5.47 16.73; H74 5.22 6.18 16.90; Cl85 8.20 5.50 18.60; H86 7.16 5.50 17.78", "the saddle": "Ge41 4.27 4.10 13.98; Si42 7.00 6.88 13.88; Si49 6.13 5.11 15.20; Ge52 7.77 3.25 15.17; O73 4.90 5.83 16.50; H74 4.24 6.46 16.17; Cl85 7.45 5.67 17.36; H86 5.50 6.22 17.19", "the path's end": "Ge41 4.20 4.08 13.94; Si42 6.98 6.86 13.90; Si49 6.08 5.03 15.08; Ge52 7.81 3.30 15.12; O73 5.58 8.40 16.14; H74 5.57 9.24 16.64; Cl85 5.61 5.38 17.11; H86 5.46 7.69 16.77"}, "run_times": ["search for the step's paths with the learned potential PET-MAD and D3(BJ) (86 atoms): 2,771 s on 16 vCPUs (AMD EPYC).", "starts for a second search with the learned potential PET-MAD and D3(BJ) (86 atoms): 276 s on 8 vCPUs (AMD EPYC).", "searches for saddles and their ends with a learned potential, and not DFT (86 atoms): 40 s on one shared H100.", "single points on a second search's paths with the learned potential PET-MAD and D3(BJ) (86 atoms): 52 s on 4 vCPUs (AMD EPYC).", "search for the lowest product with the learned potential PET-MAD and D3(BJ) (86 atoms): 68 s on 16 vCPUs (Intel Xeon).", "first guesses at the step's saddles with the learned potential PET-MAD and D3(BJ) (86 atoms): 312 s on 16 vCPUs (AMD EPYC).", "relaxations with a learned potential, and not DFT (83 atoms): 18 s on one shared H100.", "checks of the proposed structures with the learned potential PET-MAD and D3(BJ) (86 atoms): 17 s on 8 vCPUs (Intel Xeon).", "single points of a molecule or a capped cluster in HSE06-D3(BJ), ωB97M-V, r²SCAN+rVV10, in a triple-zeta basis, in PySCF, 7 runs (2 to 17 atoms): 6 to 144 s each on 8 vCPUs (AMD EPYC).", "CCSD(T) of a molecule or a capped cluster in a triple-zeta basis, with MP2 in a quadruple-zeta one, in PySCF, 5 runs (14 to 17 atoms): 242 to 621 s each on 16 vCPUs (AMD EPYC).", "CCSD(T) of a molecule or a capped cluster in a triple-zeta basis, with MP2 in a quadruple-zeta one, in PySCF, 2 runs (2 to 3 atoms): 8 s each on 8 vCPUs (AMD EPYC)."]}